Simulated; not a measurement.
{"formula": "Na3AsS4", "space_group": "I-43m", "property": "effective masses", "method": {"name": "r²SCAN without spin–orbit coupling or phonons, as the bare bands' conductivity masses, averaged over each edge's carriers at 300 K", "program": "The DFT code and BoltzTraP2 26.3.1", "known_error": "In our tests against HSE06 with spin–orbit coupling, r²SCAN's mean masses were 8% off for the electrons of 12 semiconductors and 13% off for the holes of nine, which were mostly too light."}, "notes": ["The distance to the next band is the least at one k-point, among the states within 0.1 eV of the edge.", "The remaining notes are on the crystal's structure and ground state.", "The gap in r²SCAN is typically 20 to 30% too narrow, by our tests."], "structure": {"cell": {"a": 7.045}, "sites": [["Na", "6b", 0, 0.5, 0.5], ["As", "2a", 0, 0, 0], ["S", "8c", 0.1788, 0.1788, 0.1788]], "relaxed_in": "r²SCAN", "starting_structure": "a calculated one, made by putting other elements into a structure from the Materials Project or the Crystallography Open Database and relaxing it with the learned potential PET-OMat"}, "values": {"electron_mass_mₑ": 0.64, "electron_density_of_states_mass_mₑ": 0.62, "effective_density_of_conduction_states_at_300_K_per_cm3": 1.2e+19, "conduction_bottom_at": "H", "distance_to_the_next_conduction_band_eV": 2.51, "hole_mass_mₑ": 1.5, "hole_density_of_states_mass_mₑ": 2.8, "effective_density_of_valence_states_at_300_K_per_cm3": 1.2e+20, "valence_top_at": "H", "distance_to_the_next_valence_band_eV": 0.0}, "ground_state": {"method": "r²SCAN", "program": "dft", "energy_above_hull_meV_per_atom": 0, "magnetic_order": "none"}, "notes_on_the_results": {"notes": ["Three bands meet at the valence top, to within 5 meV."]}, "run_times": {"this_property": ["r²SCAN single point with band energies, 3 runs (8 atoms, 4×4×4 k-mesh): from 4 s (bands at 22 k-points) to 11 s (bands at 20 k-points) on 4 vCPUs (AMD EPYC), summing to 23 s.", "r²SCAN single point with band energies, 2 runs (8 atoms, 4×4×4 k-mesh, bands at 320 k-points): 7 s each on 16 vCPUs (AMD EPYC).", "BoltzTraP2, band interpolation and Boltzmann transport (8 atoms, 4 bands, 82 irreducible k-points): 4 s on 4 vCPUs (AMD EPYC).", "Together these used 5.5 vCPU-minutes."]}}